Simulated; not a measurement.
{"formula": "Ba3Ga2Bi4", "space_group": "C2/c", "property": "relaxed structure and formation energy", "method": {"name": "r²SCAN+rVV10", "program": "our DFT code"}, "notes": ["DFT took every step of the relaxation. No distortion of lower symmetry was looked for, except any that an order of spins or orbitals brings, so the crystal may be unstable against one.", "The hull is built from a list of measured and predicted phases of these elements, in the same method. Most of those were relaxed by a learned potential and then loosely by DFT, which in a few left the potential's cell as it was.", "Without spin–orbit coupling, which lowers free atoms of Tl, Pb, Bi and Po, the cohesive energy is too high.", "A label such as Ba1 counts that element's sites, in the structure's order.", "The formation energy is relative to bcc Ba, α-Ga and rhombohedral Bi.", "Our list of phases has no other structure of this formula, so none was compared.", "Without spin–orbit coupling, the gap in r²SCAN+rVV10 of a compound of Pb, Bi or Po can be far wider than the real one, as it is in PbTe and Bi₂Te₃.", "With spin–orbit coupling a gap in r²SCAN+rVV10 is usually too narrow, so it needn't be nearer the real one than the gap without."], "caution": "Some of these results are doubtful; see the notes after them.", "values": {"formation_energy_eV_per_atom": -0.734, "energy_above_hull_meV_per_atom": 78, "cohesive_energy_eV_per_atom": 3.28, "band_gap_eV": 0.24, "gap_is_direct": false, "least_direct_gap_eV": 0.32, "density_g_per_cm3": 6.79, "volume_Å3_per_atom": 37.69, "magnetic_order": "none", "formation_energy_with_spin_orbit_eV_per_atom": -0.722, "band_gap_with_spin_orbit_eV": 0.0, "states_at_fermi_level_with_spin_orbit_per_eV_per_atom": null, "dimensions_of_bonding": 3, "is_polar": false, "nearest_neighbours_Å": {"Ga–Bi": 2.76, "Ba–Bi": 3.46}, "neighbours": {"Ba1": "6 Bi (2 at 3.46, 2 at 3.49 and 2 at 3.59 Å) and 2 Ga at 3.92 Å", "Ba2": "6 Bi at 3.46 to 3.89 Å and 1 Ga at 3.85 Å", "Ga": "4 Bi at 2.76 to 2.84 Å, 1 Ga at 3.63 Å and 2 Ba at 3.85 and 3.92 Å", "Bi1": "2 Ga at 2.82 and 2.84 Å (80° apart) and 5 Ba at 3.54 to 3.89 Å", "Bi2": "2 Ga at 2.76 and 2.78 Å (115° apart) and 4 Ba (2 at 3.46 and 2 at 3.49 Å)"}, "lowest_mixture_of_other_formulas": [{"formula": "Ba2Bi3", "space_group": "Immm", "share_of_atoms": 0.556, "formation_energy_eV_per_atom": -0.952, "structure_is_from": "the Materials Project"}, {"formula": "BaGa4", "space_group": "I4/mmm", "share_of_atoms": 0.278, "formation_energy_eV_per_atom": -0.527, "structure_is_from": "the Materials Project"}, {"formula": "BaBi2", "space_group": "P2_1/m", "share_of_atoms": 0.167, "formation_energy_eV_per_atom": -0.817, "structure_is_by_analogy": true}], "energy_above_that_mixture_meV_per_atom": 78, "lower_form_from_a_second_start": {"space_group": "C2/c", "cell": {"a": 14.171, "b": 11.53, "c": 8.395, "beta": 98.22}, "sites": [["Ba", "4e", 0, 0.0981, 0.25], ["Ba", "8f", 0.1473, 0.3868, 0.6344], ["Ga", "8f", 0.2004, 0.1196, 0.9392], ["Bi", "8f", 0.106, 0.3135, 0.0289], ["Bi", "8f", 0.1649, 0.0829, 0.6023]]}}, "structure": {"cell": {"a": 15.194, "b": 11.827, "c": 7.552, "beta": 89.24}, "sites": [["Ba", "4e", 0, 0.1032, 0.25], ["Ba", "8f", 0.125, 0.3783, 0.5265], ["Ga", "8f", 0.2043, 0.1162, 0.9277], ["Bi", "8f", 0.119, 0.3222, 0.0196], ["Bi", "8f", 0.1545, 0.0881, 0.5809]], "relaxed_in": "r²SCAN+rVV10", "before_relaxation": {"source": "a guess, made by putting other elements into a known structure and scaling its cell", "space_group": "C2/c", "cell": {"a": 15.332, "b": 11.883, "c": 7.754, "beta": 90.32}, "sites": [["Ba", "4e", 0, 0.0991, 0.25], ["Ba", "8f", 0.123, 0.3708, 0.5453], ["Ga", "8f", 0.2036, 0.1223, 0.9153], ["Bi", "8f", 0.1175, 0.3247, 0.0263], ["Bi", "8f", 0.1585, 0.0843, 0.5696]]}}, "notes_on_the_results": {"notes": ["The values with spin–orbit coupling rest on a further run, with no atom moved. All the others leave it out. In our tests on six compounds, our DFT code and VASP differed by 0.01 eV per atom on average in the coupling's effect on the formation energy. Its states at the Fermi level have no value with spin–orbit coupling, since the mesh of k-points doesn't resolve so few.", "With a gap as narrow as this crystal's, r²SCAN+rVV10 can put the wrong valley lowest, as it does in Ge.", "Started from a learned potential's guess instead, DFT relaxes the crystal into another form, with space group C2/c and 37.71 Å³ per atom, which is 3 meV per atom lower.", "Neighbours in that form: Ba1 has 6 Bi (2 at 3.49, 2 at 3.50 and 2 at 3.56 Å) and 2 Ga at 3.95 Å. Ba2 has 6 Bi at 3.53 to 3.92 Å and 3 Ga (1 at 3.55, 1 at 3.91 and 1 at 4.01 Å). Ga has 4 Bi (1 at 2.76, 1 at 2.79 and 2 at 2.83 Å), 1 Ga at 3.41 Å and 4 Ba at 3.55 to 4.01 Å. Bi1 has 2 Ga at 2.76 and 2.83 Å (75° apart) and 4 Ba at 3.55 to 3.75 Å. Bi2 has 2 Ga at 2.79 and 2.83 Å (127° apart) and 5 Ba at 3.49 to 3.92 Å.", "The other values and the later notes are of the crystal, and not of that form.", "No moments survive from a start with parallel spins.", "The band gap is indirect, from Γ to a point near k = (0.42, 0, 0.03). At their nearest, the two edges' k-points lie 0.17 Å⁻¹ apart. The least direct gap lies at a point near k = (0.09, 0, 0.02). Here k is in the reciprocal axes of the conventional cell.", "With spin–orbit coupling it has no gap, as the valence and conduction bands overlap by at least 0.05 eV."], "on_the_method": {"known_error": "On compounds with a large volume per atom in our tests, it missed measured formation enthalpies by 0.06 eV per atom and volumes by 1.7% on average. Its competing phases and elements may have used any of our builds. Put on one zero, their energies agreed within 0.13 meV per atom in nine of ten, but about one magnetic run in fifty ended in another state."}}, "run_times": {"relaxation_and_ground_state": ["The learned potential PET-MAD, first guess at the structure, which DFT may not use (18 atoms): 20 s on 4 vCPUs (AMD EPYC).", "Our DFT code, r²SCAN+rVV10 single point, 4 runs (18 atoms, spin-polarised): from 6 s (24 k-points, light settings) to 15 s (18 k-points) on 16 vCPUs, summing to 47 s.", "Our DFT code, r²SCAN+rVV10 single point, 3 runs (18 atoms, 24 k-points): from 23 s (light settings) to 25 s on 4 vCPUs (Intel Xeon), summing to 71 s.", "Our DFT code, r²SCAN+rVV10 relaxation, 6 runs (18 atoms): from 10 s (72 k-points, 2 steps) to 32 s (30 k-points, 5 steps) on 16 vCPUs, summing to 2.0 min.", "Our DFT code, r²SCAN+rVV10 single point with band energies, 5 runs (18 atoms, 32 k-points): from 16 s (bands at 51 k-points) to 85 s (bands at 81 k-points) on 16 vCPUs, summing to 2.9 min.", "Our DFT code, r²SCAN+rVV10+SOC single point with band energies (18 atoms, 24 k-points, bands at 13 k-points): 83 s on 16 vCPUs (Intel Xeon).", "Our DFT code, r²SCAN+rVV10+SOC single point with density of states (18 atoms, 36 k-points, 288-point k-mesh for the density of states): 30 min on 16 vCPUs (Intel Xeon).", "Together these used 9.9 vCPU-hours."]}}